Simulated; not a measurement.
{"formula": "Zr2Ti2Co2In5", "space_group": "P2/m", "property": "altermagnetism and spin splitting", "method": {"name": "r²SCAN", "program": "dft", "known_error": "Its classing of a given order agreed with a second analysis for all 137 antiferromagnets in our tests, so it is as sure as the calculated order and structure."}, "notes": ["In the calculated order, spins are opposed in all of the Co–Co pairs at 2.65 Å and in none at 3.18 Å. The real crystal's pattern can be another.", "The remaining notes are on the crystal's structure and ground state.", "r²SCAN puts the magnetic metals Cr, Fe and Co too low in energy beside many of their compounds, so one that has been made can seem unstable, most of all where that element is among its competing phases.", "r²SCAN can give a metal moments that are too large, or that the real one lacks, and can choose the wrong order."], "structure": {"cell": {"a": 7.399, "b": 3.177, "c": 8.99, "beta": 95.58}, "sites": [["Zr", "2m", 0.2954, 0, 0.5649], ["Ti", "2m", 0.3122, 0, 0.1612], ["Co", "2n", 0.4211, 0.5, 0.361], ["In", "1b", 0, 0.5, 0], ["In", "2n", 0.042, 0.5, 0.3272], ["In", "2n", 0.3528, 0.5, 0.8682]], "relaxed_in": "r²SCAN", "starting_structure": "a calculated one, made by putting other elements into a structure from the Materials Project or the Crystallography Open Database and relaxing it with the learned potential PET-OMat"}, "values": {"is_altermagnet": false, "largest_spin_moment_within_a_sphere_μB": 1.03}, "ground_state": {"method": "r²SCAN", "program": "dft", "energy_above_hull_meV_per_atom": 41, "magnetic_order": "antiferromagnetic"}, "notes_on_the_results": {"notes": ["It isn't an altermagnet, since a translation takes one spin's atoms to the other's, which makes the two spins' bands the same at every k-point. None of the orders that were searched is one."]}}